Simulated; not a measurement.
{"formula": "Na4Ag2SbP", "space_group": "Amm2", "property": "refractive index and optical absorption", "method": {"name": "r²SCAN by independent particles, moved to HSE06's gap, without excitons, local fields, phonons or spin–orbit coupling", "program": "dft", "known_error": "In our tests on 54 crystals with direct gaps over 1.2 eV, it missed the refractive index measured below the gap by 3% on average, while Abbe numbers were about a quarter too high, and absorption near the edge was often only half the measured."}, "notes": ["If p, d or f levels of Sb form a band edge, spin–orbit coupling mixes them, which can brighten a weak or forbidden transition, though not one that parity forbids, and can shrink the spread between polarisations.", "The onsets share the error of HSE06's gap. In our tests on 80 compounds of Cu or Ag, HSE06 missed the measured gap by 0.35 eV on average, and was usually too narrow.", "Coordinates of k are in the reciprocal axes of the conventional cell."], "caution": "The crystal's structure or ground state is in some doubt; see the notes after the results.", "values": {"refractive_index_at_long_wavelengths": 3.09, "electronic_permittivity": 9.56, "refractive_index_at_589_nm": 3.42, "refractive_index_at_589_nm_by_polarisation": {"along a": 2.87, "along b": 3.17, "along c": 4.45}, "birefringence_at_long_wavelengths": 0.726, "birefringence_at_589_nm": 1.575, "abbe_number": null, "onset_of_direct_absorption_at_1_per_μm_eV": 1.54, "onset_above_band_gap_eV": 0.39, "onset_of_direct_absorption_at_10_per_μm_eV": 1.69, "direct_absorption_at_589_nm_per_μm": 24, "efficiency_of_an_ideal_solar_cell_0.5_μm_thick_by_direct_absorption_percent": 25.9}, "structure": {"cell": {"a": 5.639, "b": 8.956, "c": 7.564}, "sites": [["Na", "4d", 0, 0.1712, 0], ["Na", "4e", 0.5, 0.1816, 0.287], ["Ag", "4c", 0.2517, 0, 0.6717], ["Sb", "2a", 0, 0, 0.3681], ["P", "2b", 0.5, 0, 0.9361]], "relaxed_in": "r²SCAN", "starting_structure": "a calculated one from the Open Quantum Materials Database"}, "ground_state": {"method": "r²SCAN", "program": "dft", "energy_above_hull_meV_per_atom": 11, "magnetic_order": "none"}, "notes_on_the_results": {"notes": ["Every transition is moved up by 0.21 eV, which makes the least direct gap 1.18 eV, as in HSE06. The band gap in HSE06 is 1.15 eV, and without phonons nothing is absorbed between the two.", "The transition across r²SCAN's least direct gap, at the zone-boundary point k = (0, 1, 0), is weak: its Kane energy 2|p|²/m is 0.85 eV, as a mean over polarisations (0.00 along a, 2.5 along b and 0.00 along c). The first transition at that point whose mean Kane energy is 1 eV or more lies 0.46 eV higher.", "Direct absorption that is under 1 per μm, but can still matter in a thick piece, begins at the least direct gap of 1.18 eV.", "Some polarisation reaches 1 per μm at 1.21 eV, and at 1.86 eV all of them do, a spread of 0.64 eV. By axis, it is first reached at 1.56 eV along a, 1.21 eV along b and 1.86 eV along c.", "Up to 8 eV, the mean ε₂, smoothed by 0.1 eV, has peaks of 9.1 at 1.9 eV, 14 at 3.1 eV and 5.6 at 5.4 eV.", "Light of 589 nm lies above the direct gap, so the index there is the real part of a complex one, which we haven't tested and which can change fast with the wavelength. The mean index doesn't rise from 656 nm to 486, where it is 4.01 and 3.64, so it has no Abbe number.", "Sunlight (AM1.5G) offers 42.3 mA/cm² above the band gap of 1.15 eV, of which a film 500 nm thick on a mirror, with no reflection at its front, absorbs 32.9. With only the radiative loss of a perfect absorber with that gap, a film's efficiency would be 25.9%.", "The remaining notes are on the crystal's structure and ground state.", "Without spin–orbit coupling, a narrow gap in r²SCAN of a compound of Sb, Te, Hg or Tl can be too wide as well as too narrow."]}, "run_times": {"this_property": ["HSE06 single point with band energies (8 atoms, 105 k-points, bands at 5 k-points): 34 s on 16 vCPUs (Intel Xeon).", "r²SCAN single point with independent-particle optics (8 atoms, 96 k-points, 24-point k-mesh for the optics, 83 bands, k·p interpolation between the k-points): 45 s on 4 vCPUs (Intel Xeon).", "r²SCAN single point with independent-particle optics (8 atoms, 96 k-points, 1 k-point for the optics, 13 empty bands): 21 s on 4 vCPUs (Intel Xeon).", "Together these used 13 vCPU-minutes."]}}